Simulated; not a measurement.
{"formula": "Sc3Pd12Al", "space_group": "P4/mmm", "property": "plasma frequency and Fermi velocity", "method": {"name": "r²SCAN", "program": "The DFT code and BoltzTraP2 26.3.1", "known_error": "In our tests on 28 metals, its plasma frequencies missed the measured ones by 13% in the median and were mostly too high, most of all in the magnets Fe and FeSn, at 1.7 and 2.6 times the measured."}, "notes": ["BoltzTraP2 interpolated the bands from 3750 irreducible k-points. The sums over the Fermi surface are at 300 K, without spin–orbit coupling. The plasma frequency is Drude's, unscreened. All electrons are taken to have one mean free path λ, which isn't calculated. Correlations that make electrons heavier are left out."], "structure": {"cell": {"a": 3.962, "c": 15.692}, "sites": [["Sc", "1a", 0, 0, 0], ["Sc", "2g", 0, 0, 0.2543], ["Pd", "1c", 0.5, 0.5, 0], ["Pd", "1d", 0.5, 0.5, 0.5], ["Pd", "2h", 0.5, 0.5, 0.2539], ["Pd", "4i", 0, 0.5, 0.1269], ["Pd", "4i", 0, 0.5, 0.3816], ["Al", "1b", 0, 0, 0.5]], "relaxed_in": "r²SCAN", "starting_structure": "a calculated one from the Alexandria database"}, "values": {"plasma_frequency_eV": 3.9, "rms_fermi_velocity_1e5_m_per_s": 3.69, "resistivity_times_mean_free_path_1e-16_ohm_m2": 14.1, "lowest_plasma_frequency_eV": 3.25, "highest_plasma_frequency_eV": 4.19, "resistivity_times_mean_free_path_along_best_axis_1e-16_ohm_m2": 12.4, "resistivity_times_mean_free_path_along_worst_axis_1e-16_ohm_m2": 19.3}, "ground_state": {"method": "r²SCAN", "program": "dft", "energy_above_hull_meV_per_atom": 11, "magnetic_order": "none"}, "notes_on_the_results": {"notes": ["The plasma frequency is 4.19 eV in the ab plane and 3.25 along c, with a root mean square of 3.90. On their own k-mesh, these sums have 0.66 states per eV and atom at the Fermi level.", "The resistivity times λ is 12.4 × 10⁻¹⁶ Ω m² in the ab plane and 19.3 along c, with a harmonic mean of 14.1."]}, "run_times": {"this_property": ["r²SCAN single point with band energies, 18 runs (16 atoms, 196 k-points): from 13 s (bands at 44 k-points) to 51 s (bands at 320 k-points) on 16 vCPUs (AMD EPYC), summing to 9.2 min.", "BoltzTraP2, band interpolation and Boltzmann transport, 5 runs (16 atoms): from 4 s (11 bands, 44 irreducible k-points) to 20 s (11 bands, 1,377 irreducible k-points) on 4 vCPUs (AMD EPYC), summing to 39 s.", "BoltzTraP2, band interpolation and Boltzmann transport (16 atoms, 11 bands, 3,750 irreducible k-points): 88 s on 32 vCPUs (AMD EPYC).", "Together these used 3.3 vCPU-hours."]}}